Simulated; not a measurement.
{"series": "Ta adatoms on metals' hcp (10-10) faces", "what_changes": "the substrate's metal", "about": "These values are gathered from the members' own records, and the series may have further members that aren't given here. A pair of members is compared in the methods that have both. The methods disagree on it if two put it in opposite orders, each by more than any stated margin, and it's otherwise too close to tell if one is within that margin. Signs are counted likewise. A percentage is null where the mean size is within the margin. Agreement between methods doesn't show that they're right.", "quantities": [{"quantity": "barrier for hopping, in the easiest direction, in eV", "methods_and_checks": ["Plane-wave PAW in the DFT code. Sites and paths were searched on a learned potential that was corrected to each member's first method, and were converged in every semilocal one, while any hybrid's values are single points. A barrier for hopping is the highest saddle on the lowest route that was found from the adatom's lowest site to a copy of it, less that site's energy. On flat faces, mostly of metals, r²SCAN+rVV10's barriers have a median error of 26% against 87 measurements, which misses our mark of 20%."], "members": [{"member": "Co(10-10)", "RPBE": 0.168, "r²SCAN+rVV10": 0.094}, {"member": "Ru(10-10)", "note": "Its own record lists a doubt.", "PBEsol": 0.284, "r²SCAN+rVV10": 0.322, "RPBE": 0.294}], "agreement": {"margin": 0.02, "r²SCAN+rVV10 against RPBE": {"on_each_member's_sign": {"agree": 2, "disagree": 0}, "on_each_pair's_order": {"agree": 1, "disagree": 0}, "mean_difference": -0.023, "mean_absolute_difference_as_percent_of_the_mean_size": 22.1, "mean_absolute_difference_in_changes_between_members_as_percent_of_their_mean_size": 81.0}}}, {"quantity": "barrier for hopping, in any other direction, in eV", "methods_and_checks": ["Plane-wave PAW in the DFT code. Sites and paths were searched on a learned potential that was corrected to each member's first method, and were converged in every semilocal one, while any hybrid's values are single points. A barrier for hopping is the highest saddle on the lowest route that was found from the adatom's lowest site to a copy of it, less that site's energy. On flat faces, mostly of metals, r²SCAN+rVV10's barriers have a median error of 26% against 87 measurements, which misses our mark of 20%."], "members": [{"member": "Co(10-10)", "RPBE": 1.369, "r²SCAN+rVV10": 1.541}, {"member": "Ru(10-10)", "note": "Its own record lists a doubt.", "PBEsol": 1.415, "r²SCAN+rVV10": 1.512, "RPBE": 1.248}], "agreement": {"margin": 0.02, "r²SCAN+rVV10 against RPBE": {"on_each_member's_sign": {"agree": 2, "disagree": 0}, "on_each_pair's_order": {"agree": 1, "disagree": 0}, "mean_difference": 0.218, "mean_absolute_difference_as_percent_of_the_mean_size": 16.7, "mean_absolute_difference_in_changes_between_members_as_percent_of_their_mean_size": 76.0}}}, {"quantity": "barrier for exchange with a surface atom, in eV", "methods_and_checks": ["Plane-wave PAW in the DFT code. Sites and paths were searched on a learned potential that was corrected to each member's first method, and were converged in every semilocal one, while any hybrid's values are single points. In an exchange the adatom takes a surface atom's place, and that atom becomes the adatom. On flat faces, mostly of metals, r²SCAN+rVV10's barriers have a median error of 26% against 87 measurements, which misses our mark of 20%."], "members": [{"member": "Co(10-10)", "RPBE": 0.995, "r²SCAN+rVV10": 0.961}, {"member": "Ru(10-10)", "note": "Its own record lists a doubt.", "PBEsol": 1.876, "r²SCAN+rVV10": 1.8, "RPBE": 1.641}], "agreement": {"margin": 0.02, "r²SCAN+rVV10 against RPBE": {"on_each_member's_sign": {"agree": 2, "disagree": 0}, "on_each_pair's_order": {"agree": 1, "disagree": 0}, "mean_difference": 0.0625, "mean_absolute_difference_as_percent_of_the_mean_size": 7.3, "mean_absolute_difference_in_changes_between_members_as_percent_of_their_mean_size": 29.9}}}, {"quantity": "adsorption energy, in eV", "methods_and_checks": ["Plane-wave PAW in the DFT code. Sites and paths were searched on a learned potential that was corrected to each member's first method, and were converged in every semilocal one, while any hybrid's values are single points. An adsorption energy is from the clean slab and the free atom, and is negative where the atom binds. Against 26 measured adsorption energies of metal atoms, nearly all on metals, r²SCAN+rVV10's median error is 26% (0.53 eV; always guessing the measured median gives 15%), and it binds too strongly in 21. That misses our mark of 10%."], "members": [{"member": "Co(10-10)", "RPBE": -6.46, "r²SCAN+rVV10": -6.906}, {"member": "Ru(10-10)", "note": "Its own record lists a doubt.", "PBEsol": -8.917, "r²SCAN+rVV10": -8.289, "RPBE": -7.421}], "agreement": {"margin": 0.02, "all methods": {"on_each_member's_sign": {"agree": 2, "disagree": 0}, "on_each_pair's_order": {"agree": 1, "disagree": 0}}, "r²SCAN+rVV10 against RPBE": {"on_each_member's_sign": {"agree": 2, "disagree": 0}, "on_each_pair's_order": {"agree": 1, "disagree": 0}, "mean_difference": -0.657, "mean_absolute_difference_as_percent_of_the_mean_size": 9.5, "mean_absolute_difference_in_changes_between_members_as_percent_of_their_mean_size": 43.9}}}]}